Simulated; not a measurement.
{"formula": "Ba3Dy2P4S16", "space_group": "Pbcn", "property": "relaxed structure and ground state", "method": {"name": "r²SCAN", "program": "VASP 6.6.1", "in_general": "The crystal is relaxed with density functional theory in VASP, a plane-wave PAW code, using r²SCAN, a meta-GGA functional, with spin. DFT starts from a learned potential's guess (PET-MAD or PET-OMat) where that lies near the starting structure, and from the starting structure too where the guess goes far. A few collinear magnetic orders are tried wherever a moment survives, and the relaxation keeps the starting symmetry unless such an order lowers it. All this is at 0 K, for perfectly ordered crystals, without zero-point energy, spin–orbit coupling, a Hubbard U or long-range dispersion forces. VASP gives the energies, forces and stresses, and our own optimiser moves the atoms and the cell, with the stress corrected for the finite cutoff.", "caveats": ["Holding 4f in the core leaves false steps in formation energy. Beyond La's own error against measurement, our sesquioxides in plain r²SCAN are bound too weakly by 0.4 eV for each Pr, 0.2 for Nd and 0.1 for Sm, Gd or Lu, and too strongly by 0.1 for Tb to Er and 0.25 for Tm.", "The steps are smaller in halides and alloys. The energy above competing phases mostly cancels these steps. A frozen 4f shell overstates the lanthanides' contraction. In our r²SCAN tests against measured cells, insulators' volumes were typically 2% too large with Pr or Nd and 1 to 2% too small with Dy to Tm, against 0.5% too large with Y, La or Lu.", "Our PAW files hold the 4f electrons of Dy in the core, as those of a trivalent ion, so its 4f moments and levels are left out unless a method treats that shell by name."]}, "notes": ["Dy is calculated as trivalent, with its 4f electrons held in the core, so their moment and levels are left out.", "Holding 4f in the core leaves false steps in formation energy. Beyond La's own error against measurement, our sesquioxides in plain r²SCAN are bound too weakly by 0.4 eV for each Pr, 0.2 for Nd and 0.1 for Sm, Gd or Lu, and too strongly by 0.1 for Tb to Er and 0.25 for Tm. The steps are smaller in halides and alloys. The energy above competing phases mostly cancels these steps. A frozen 4f shell overstates the lanthanides' contraction. In our r²SCAN tests against measured cells, insulators' volumes were typically 2% too large with Pr or Nd and 1 to 2% too small with Dy to Tm, against 0.5% too large with Y, La or Lu."], "structure": {"cell": {"a": 19.277, "b": 10.345, "c": 12.702}, "sites": [["Ba", "4c", 0, 0.1169, 0.25], ["Ba", "8d", 0.2271, 0.2106, 0.6082], ["Dy", "8d", 0.0734, 0.3719, 0.8875], ["P", "8d", 0.1026, 0.4954, 0.1399], ["P", "8d", 0.131, 0.0633, 0.9514], ["S", "8d", 0.0167, 0.3881, 0.0993], ["S", "8d", 0.0323, 0.1202, 0.915], ["S", "8d", 0.0686, 0.3207, 0.6697], ["S", "8d", 0.1469, 0.07, 0.1118], ["S", "8d", 0.1499, 0.1143, 0.3939], ["S", "8d", 0.1519, 0.4343, 0.2692], ["S", "8d", 0.1672, 0.4949, 0.5143], ["S", "8d", 0.1915, 0.2086, 0.8861]], "relaxed_in": "r²SCAN", "starting_structure": "a measured one from the Crystallography Open Database", "before_relaxation": {"space_group": "Pbcn", "cell": {"a": 19.112, "b": 10.265, "c": 12.602}, "sites": [["Ba", "4c", 0, 0.1194, 0.25], ["Ba", "8d", 0.2277, 0.2107, 0.6114], ["Dy", "8d", 0.0734, 0.3718, 0.887], ["P", "8d", 0.1025, 0.495, 0.1398], ["P", "8d", 0.1312, 0.0615, 0.9513], ["S", "8d", 0.0157, 0.3867, 0.0996], ["S", "8d", 0.0315, 0.1185, 0.9146], ["S", "8d", 0.0692, 0.3189, 0.6683], ["S", "8d", 0.1469, 0.0691, 0.1131], ["S", "8d", 0.1502, 0.1175, 0.3944], ["S", "8d", 0.1525, 0.433, 0.2695], ["S", "8d", 0.1681, 0.4938, 0.514], ["S", "8d", 0.1925, 0.207, 0.8854]]}}, "values": {"volume_Å3_per_atom": 25.33, "density_g_per_cm3": 3.6, "band_gap_eV": 2.75, "least_direct_gap_eV": 2.76, "magnetic_order_without_4f_moments": "none"}, "measured": ["The calculation began from the structure of COD 4000670 (Klawitter et al., Chemistry of Materials, 2005, doi:10.1021/cm051860n)."], "notes_on_the_results": {"notes": ["Relaxed Ba₃Dy₂P₄S₁₆: space group Pbcn, 100 atoms in the primitive cell, 25.33 Å³ per atom, 3.60 g/cm³", "Neighbours: Ba1 has 8 S at 3.29 to 3.42 Å [distorted BaS₈ cube]. Ba2 has 9 S at 3.25 to 3.60 Å. Dy has 8 S at 2.74 to 3.04 Å. P1 and P2 have 4 S at 2.00 to 2.08 Å. S1 and S3 have 1 P at 2.05 to 2.06 Å, 2 Dy at 2.82 to 3.04 Å and 1 Ba at 3.35 to 3.41 Å. S2 and S6 have 1 P at 2.00 to 2.05 Å, 1 Dy at 2.74 to 2.93 Å and 1 Ba at 3.29 to 3.45 Å. S4 has 1 P at 2.06 Å and 3 Ba (1 at 3.29, 1 at 3.32 and 1 at 3.37 Å). S5 has 1 P at 2.01 Å and 2 Ba at 3.26 and 3.42 Å. S7 and S8 have 1 P at 2.03 to 2.08 Å, 1 Dy at 2.79 to 2.83 Å and 2 Ba at 3.25 to 3.60 Å. The shortest Ba–P distance is 3.89 Å.", "Formation energy: −1.384 eV per atom, from bcc Ba (space group Im-3m), hcp Dy (space group P6_3/mmc; taken without spin, though weak 5d moments would lower it by about 20 meV per atom), black P (space group Cmce; measured enthalpies usually start from red P or else from white P, which lies higher) and orthorhombic S₈ (space group Fddd).", "Magnetism: no moments survive from a start with parallel spins. Dy's 4f moment is left out, since its 4f electrons are held in the core.", "Band gap (r²SCAN): 2.75 eV, indirect, from Γ to a point near k = (0.02, 0.27, 0.27). At their nearest, the two edges' k-points lie 0.21 Å⁻¹ apart. The least direct gap is 2.76 eV, at a point near k = (0, 0, 0.17). Here k is in the reciprocal axes of the conventional cell."]}, "run_times": {"this_calculation": ["The learned potential PET-OMat, first guess at the structure, which DFT may not use (100 atoms): 16 s on 4 vCPUs (AMD EPYC).", "VASP, r²SCAN single point, 2 runs (100 atoms): 51 min (4 k-points, spin-polarised, light settings) and 68 min (12 k-points) on 16 vCPUs.", "The learned potential PET-OMat, finite-difference Hessian to precondition DFT's relaxation (100 atoms): 28 s on 4 vCPUs (AMD EPYC).", "VASP, r²SCAN relaxation (100 atoms, 4 k-points, 4 steps): 72 min on 32 vCPUs (AMD EPYC).", "VASP, r²SCAN single point with band energies (100 atoms, 4 k-points, bands at 73 k-points): 5.3 h on 16 vCPUs (Intel Xeon).", "Together these used 155 vCPU-hours."]}}